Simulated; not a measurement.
{"title": "HF breaking the last Si–O back bond of (*O)SiF₃, with a neighbouring group of the surface as the proton's relay, on α-quartz SiO₂(10-10) with 7.6 vicinal silanols per nm² (after 2 HF)", "sort": "cleavage of the last back bond", "process": "chemical etching, by neutral molecules or atoms in a vacuum, with no ions, light or solvent", "equation": "(*O)SiF₃ + HF(g) → *OH + SiF₄(g)", "notation": "A star marks an atom that is bound to the rest of the solid, a dot a dangling bond, and (g) one molecule or atom in the gas.", "surface": "α-quartz SiO₂(10-10) with 7.6 vicinal silanols per nm². On the reacting Si atom, F took the place of OH. The surface had already been through (*O)₃SiF + HF(g) → (*O)₂SiF₂ + *OH. Then came (*O)₂SiF₂ + HF(g) → (*O)SiF₃ + *OH. Each earlier step gave the lowest such product that a search found, whatever its barrier.", "molecules": ["HF, hydrogen fluoride"], "series": [{"series": "A molecule breaks one of a surface atom's bonds (the etchant: HF; the surface: α-quartz SiO₂(10-10) with 7.6 vicinal silanols per nm²; the site: 1; the bond: to *O (a back bond); the atom's end groups: F₃; the atom's bonds to the solid: 1; the earlier steps: 2 × HF)", "what_changes": "the proton's relay", "here": "a group of the surface"}, {"series": "A molecule breaks one of a surface atom's bonds (the etchant: HF; the proton's relay: a group of the surface; the atom's end groups: F₃; the atom's bonds to the solid: 1; the earlier steps: 2 × HF; the kind of bond: one to the solid)", "what_changes": "the surface and its site", "here": "α-quartz SiO₂(10-10) with 7.6 vicinal silanols per nm²; site 1; (*O)SiF₃; bond to *O (a back bond)"}, {"series": "A molecule breaks one of a surface atom's bonds (the etchant: HF; the proton's relay: a group of the surface; the surface: α-quartz SiO₂(10-10) with 7.6 vicinal silanols per nm²; the site: 1; the atom's end groups at first: F; the kind of bond: one to the solid; the earlier steps' gas: HF)", "what_changes": "the number of earlier steps on that atom", "here": "2, (*O)SiF₃, bond to *O (a back bond)"}], "method": {"slab": "The slab was cut from the bulk crystal, with six planes of Si. Its lowest layers are held at the bulk's places, and their cut bonds are capped with OH. Its top was annealed with the learned potential PET-MAD-S 1.6, and r²SCAN+rVV10 then chose among several forms. For this record DFT relaxed all but the 50 held atoms of the slab's 123 (Si₃₀H₂₁O₆₉F₃), in a periodic cell of 11.12 by 11.80 Å at 85° (1.31 nm²) that is 25 Å high. The cell's sides and the held atoms' places were set beforehand, with our DFT code, another plane-wave PAW code.", "dft": "Plane-wave PAW DFT in VASP 6.6.1, with a cutoff of 500 eV, the Γ point alone, Gaussian smearing of 0.01 eV and a dipole correction. Each gas is one molecule in a box, at the same cutoff. The PAW datasets are VASP's F_GW_new, H_GW, O_GW_new and Si, whose projectors are applied in real space on slabs. Structures were converged on r²SCAN+rVV10's own forces, to 0.03 eV/Å unless a doubt says otherwise, by our optimiser, in which a learned potential only chooses the next point. Each energy is then a single point from a fresh start, with its total moment held at a whole number. Where a closed shell on a slab had orbitals that polarise easily, or a narrow gap, a start with opposed moments was tried too, and a triplet if that won, if the gap was narrow or, in r²SCAN+rVV10, if one atom had filled and empty levels close together. A molecule with a small gap was tried at other total moments. Other methods began from r²SCAN+rVV10's moments, and on a slab kept an open shell's total. The lowest state is given, and that search can miss a lower one. The values in HSE06-D3(BJ), rev-vdW-DF2 and RPBE are such single points on r²SCAN+rVV10's structures, and not those methods' own minima or saddles. RPBE has no dispersion term, so can put a state that dispersion binds, as it does a large adsorbed molecule, far too high. Short launches in RPBE start each run, seed its spins, and print the charges of r²SCAN+rVV10's orbitals, which they then hold still. Their energies and forces, of which VASP can warn, aren't used. HSE06's exact exchange is on VASP's coarser grid (PRECFOCK = Fast), which by an estimate puts about 1% of such cases off by 0.02 to 0.05 eV, or over 10% of a small value.", "search": "Paths were searched with the potential PET-MAD (PET-MAD-S 1.6, learned from r²SCAN without spin), with D3(BJ) added. From 3 choices of reacting atoms it relaxed 201 poses with the bonds half made, tried to climb from 15 of them to saddles, and drove the bonds from 16 other starts, and found 20 paths, repeats included. 5 of the lowest paths were then tried in DFT. The record gives one that runs downhill from the gas if there is one, and otherwise the lowest, preferring those without side reactions. Each saddle has a negative curvature in DFT, and was followed down on both sides. A lower path, or another reaction altogether, may exist. Any barrier between the gas and the path's start wasn't searched for in DFT. Beside those counts, a second search from 26 new starts, with another learned potential, offered DFT two further paths. The lowest product was also sought by a second search, from new starts. Paths were only sought at the bonds that have a relay nearby, but products at any of the site's like bonds.", "clusters": "A value “on a cluster” is the slab's in HSE06-D3(BJ), plus the named method's less HSE06-D3(BJ)'s on H10F4O4Si4, which is cut from each structure around the reacting atoms, with H on its 7 cut bonds. A gas is its own cluster. Those runs are PySCF's, all-electron and scalar-relativistic (X2C), with density fitting and no counterpoise correction. The functionals are in x2c-TZVPPall with added diffuse functions, and the VV10 and rVV10 terms are evaluated on densities that were converged without them. Whatever the cluster leaves out, such as most of a molecule's binding by dispersion, stays the hybrid's. In six steps of deposition, ωB97M-V's values on a cluster lay a mean 0.07 eV (6%) from its values on the whole slab in our DFT code, mostly binding more, and 0.19 eV (25%) for one adsorption.", "zero_point_terms": "They are harmonic, from the vibrations of 11 atoms at and around the reacting bonds, with all the others held. DFT's are from central differences of 0.03 Å, which soften the turning of an X–H, so that a free H₂'s or HF's reads up to about 200i cm⁻¹. "}, "known_errors": ["Where 17 saddles from the same search were set against experiments, mostly for small molecules on silicon and metals, r²SCAN+rVV10's energy from the gas was off by 0.38 eV on average (70% of their mean size), and too low in 16. Against seven measured activation energies of eliminations from silanes, halodisilanes and germanes in the gas, r²SCAN+rVV10 with zero-point terms was off by 0.18 eV on average (8%), and missed our mark on the changes between like reactions (0.28 eV off, or about 100% of their mean size). On those molecules ωB97M-V (7%) and CCSD(T) (5%) met our marks. The highest step of one atom's removal didn't predict the measured activation energies of eight whole etches of Si and SiO₂, and missed our mark. Three of those, all by halogens or their atoms, had a stage for which no path to a stable product was found, and the other five were off by 0.8 eV on average (about 80%). These checks, and any counts of repeated searches, are from calculations in our DFT code, another code. The quickest 26 of 28 steps that were searched afresh in both codes had the same sort of outcome, though in one a search found only a part of the path. Their r²SCAN+rVV10 barriers and other energies differed by a mean 0.018 eV (under 2%), and by at most 0.05 eV but for two reaction energies (0.13 and 0.28 eV), whose searches probably found different products. The other 2 weren't compared.", "In a random 44 steps with a whole barrier, a harder search from another seed moved that by a mean 0.04 eV (3%), and lowered no highest saddle by over 0.05 eV, but in two it found only a barrier 0.3 or 0.5 eV (5 or 48%) higher. Of eight with a partial or stray path, it lowered one by 1.05 eV (75% of those barriers' mean). Of 11 with no barrier, it gave a saddle in one. ", "Energies are electronic ones, extrapolated to no smearing, with no zero-point, thermal or entropy terms and no spin–orbit coupling. They hold for this slab and coverage, and the slab's size wasn't varied for this case.", "A surface that earlier steps prepared may not be in its lowest form. "], "doubts": ["Some of these results are doubtful; see the notes after them."], "reacting_bonds": {"mechanism_searched": "The reacting Si atom gains F, and the O atom from which it parts gains H. The proton goes by way of a neighbouring group of the surface, which takes it and gives up one of its own.", "site_and_mechanism": "by a relay", "bonds_to_form": ["Si71–F124", "O103–H125", "O77–H108"], "bonds_to_break": ["F124–H125", "O103–H108", "Si71–O77"]}, "outcome": "Three saddles were found on the path. The step's largest rise is from the adsorbed complex to the products apart.", "values": [{"quantity": "barrier, for a later part of the step", "definition": "The energy of saddle 3 less that of the adsorbed complex. It's the path's largest rise from a minimum to a later saddle. The path itself starts 0.20 eV above the latter, and no barrier between those two was calculated. Each method takes its own largest such value, among the sound states that it calculated, so in HSE06-D3(BJ), RPBE and ωB97M-V on a cluster it's from the adsorbed complex to saddle 2.", "eV": {"r²SCAN+rVV10": 0.63, "HSE06-D3(BJ)": 0.77, "rev-vdW-DF2": 0.68, "RPBE": 1.02, "ωB97M-V on a cluster": 0.81}, "agreement": "The slab's 3 methods with dispersion span 0.14 eV, or 22% of r²SCAN+rVV10's value.", "zero_point_term_to_add_eV": {"r²SCAN+rVV10": 0.03}}, {"quantity": "saddle's energy from the gas, for a later part of the step", "definition": "The energy of saddle 3 less that of the reactants apart. It's negative where the saddle lies below the gas's level. Each method takes its own largest such value, among the sound states that it calculated, so in HSE06-D3(BJ), RPBE and ωB97M-V on a cluster it's from the reactants apart to saddle 2.", "eV": {"r²SCAN+rVV10": -0.03, "HSE06-D3(BJ)": 0.21, "rev-vdW-DF2": 0.11, "RPBE": 0.86, "ωB97M-V on a cluster": 0.24}, "agreement": "The slab's 3 methods with dispersion lie on both sides of zero, and span 0.24 eV.", "zero_point_term_to_add_eV": {"r²SCAN+rVV10": 0.11}}, {"quantity": "reverse barrier, for a part of the step", "definition": "The energy of saddle 3 less that of the path's end. It's the largest such rise on the way back from the path's end. Each method takes its own largest such value, among the sound states that it calculated, so in HSE06-D3(BJ), RPBE and ωB97M-V on a cluster it's from the path's end to saddle 2.", "eV": {"r²SCAN+rVV10": 0.34, "HSE06-D3(BJ)": 0.48, "rev-vdW-DF2": 0.4, "RPBE": 1.04, "ωB97M-V on a cluster": 0.55}, "agreement": "The slab's 3 methods with dispersion span 0.14 eV, or 41% of r²SCAN+rVV10's value.", "zero_point_term_to_add_eV": {"r²SCAN+rVV10": 0.01}}, {"quantity": "largest rise", "definition": "Each method's own largest rise from one state to a later one, between the reactants and the products, among the states that it calculated. In r²SCAN+rVV10 it's from the adsorbed complex to the products apart. In r²SCAN+rVV10 its surface after the step lies 0.27 eV above the lowest product found, so a better way to the gas may need up to that much less.", "eV": {"r²SCAN+rVV10": 0.68, "HSE06-D3(BJ)": 0.77, "rev-vdW-DF2": 0.68, "RPBE": 1.02, "ωB97M-V on a cluster": 0.81}, "agreement": "The slab's 3 methods with dispersion span 0.09 eV, or 13% of r²SCAN+rVV10's value.", "zero_point_term_to_add_eV": {"r²SCAN+rVV10": -0.02}}, {"quantity": "adsorption energy", "definition": "The energy of the adsorbed complex less that of the reactants apart. It's negative where the gas binds, before it reacts. Only places near the reacting sites were searched.", "eV": {"r²SCAN+rVV10": -0.66, "HSE06-D3(BJ)": -0.56, "rev-vdW-DF2": -0.57, "RPBE": -0.17, "ωB97M-V on a cluster": -0.57}, "agreement": "The slab's 3 methods with dispersion agree on the sign, and span 0.10 eV, or 15% of r²SCAN+rVV10's value. RPBE, without dispersion, has the same sign as r²SCAN+rVV10.", "zero_point_term_to_add_eV": {"r²SCAN+rVV10": 0.08}}, {"quantity": "reaction energy", "definition": "The energy of the products apart less that of the reactants apart. It's negative where the step releases energy. The surface after was relaxed from this path's end, and may not be in its lowest form.", "eV": {"r²SCAN+rVV10": 0.03, "HSE06-D3(BJ)": 0.05, "rev-vdW-DF2": -0.03, "RPBE": -0.45, "ωB97M-V on a cluster": 0.02}, "agreement": "The slab's 3 methods with dispersion lie on both sides of zero, and span 0.08 eV.", "zero_point_term_to_add_eV": {"r²SCAN+rVV10": 0.07}}, {"quantity": "reaction energy to the lowest product found", "definition": "The same equation's energy, to the lowest product of a separate search over sites and conformers, which a learned potential proposed and DFT relaxed. No path to that product was calculated. This case's series take this value. Its route or site: by a relay. In it O77 is bonded to H107 and Si67; O102 is bonded to H125 and Si67; H107 is bonded to O77; H125 is bonded to O102.", "eV": {"r²SCAN+rVV10": -0.24, "HSE06-D3(BJ)": -0.24, "rev-vdW-DF2": -0.32, "RPBE": -0.85}, "agreement": "The slab's 3 methods with dispersion agree on the sign, and span 0.08 eV, or 33% of r²SCAN+rVV10's value. RPBE, without dispersion, has the same sign as r²SCAN+rVV10."}, {"quantity": "reaction energy before anything leaves", "definition": "The energy of the path's end less that of the reactants apart.", "eV": {"r²SCAN+rVV10": -0.37, "HSE06-D3(BJ)": -0.28, "rev-vdW-DF2": -0.29, "RPBE": -0.19, "ωB97M-V on a cluster": -0.31}, "agreement": "The slab's 3 methods with dispersion agree on the sign, and span 0.09 eV, or 24% of r²SCAN+rVV10's value. RPBE, without dispersion, has the same sign as r²SCAN+rVV10.", "zero_point_term_to_add_eV": {"r²SCAN+rVV10": 0.1}}, {"quantity": "desorption energy of what leaves", "definition": "The energy of the products apart less that of the path's end. It includes the surface's relaxation afterwards, and no barrier to it was searched for. In r²SCAN+rVV10 its surface after the step lies 0.27 eV above the lowest product found, so a better way to the gas may need up to that much less.", "eV": {"r²SCAN+rVV10": 0.39, "HSE06-D3(BJ)": 0.32, "rev-vdW-DF2": 0.26, "RPBE": -0.27, "ωB97M-V on a cluster": 0.33}, "agreement": "The slab's 3 methods with dispersion agree on the sign, and span 0.13 eV, or 33% of r²SCAN+rVV10's value. RPBE, without dispersion, has the opposite sign to r²SCAN+rVV10.", "zero_point_term_to_add_eV": {"r²SCAN+rVV10": -0.03}}], "notes": ["Where two minima follow each other on the path, the saddle between them wasn't located. They can differ in conformation or in bonding.", "No rate is given, since the barrier or the vibrations that were calculated don't support one."], "states": {"about": "All of these are r²SCAN+rVV10's, unless a key names another method. An atom's number is its place in the cell, and a bonded neighbour is any atom within about 1.3 times the sum of the covalent radii, which at a saddle can be a mere contact. Energies count from the surface before the step, with any arriving gas far away. An imaginary wavenumber is from DFT's curvature along a direction that the optimiser's model gave, so its size is roughly a lower limit. Stiff vibrations are the harmonic ones above 1300 cm⁻¹, of the atoms around the reacting bonds alone. A slab's gap and edges are those of the whole thin slab at its k-points, surface states and underside included, so they aren't the material's own. Where a molecule has no bound empty level, its LUMO is a state of its box. The dipole is the whole cell's, and is positive where its positive end is on top. Bader's charges are from VASP's smooth valence density, in basins that critic2 found, and in tests lay up to 0.23 e from those of our DFT code (about 6% of Si's, and 10% of H's). ", "in_order": [{"state": "the surface before the step", "is": "a minimum", "lengths_Å": {"O77–H108": 4.04, "O103–H108": 0.96, "Si71–O77": 1.6}, "stiff_vibrations_per_cm": [3807], "bonded_neighbours_Å": {"Si71": "F119 1.57, F120 1.57, F122 1.57, O77 1.60", "O77": "Si71 1.60, Si67 1.64", "O103": "H108 0.96, Si68 1.65", "H108": "O103 0.96"}, "bader_charges_e": {"Si71": 3.28, "O77": -1.62, "O103": -1.46, "H108": 0.68}, "gap_eV": {"r²SCAN+rVV10": 6.17, "HSE06-D3(BJ)": 7.29}, "band_edges_from_the_vacuum_eV": {"r²SCAN+rVV10": {"highest_filled": -8.33, "lowest_empty": -2.16}, "HSE06-D3(BJ)": {"highest_filled": -9.28, "lowest_empty": -2.0}}, "dipole_e_Å": -0.33, "angles_deg": {"Si71–O77–Si67": 134}}, {"state": "the arriving gas", "is": "a molecule of HF", "lengths_Å": {"F124–H125": 0.92}, "stiff_vibrations_per_cm": [4055], "bonded_neighbours_Å": {"F124": "H125 0.92", "H125": "F124 0.92"}, "bader_charges_e": {"F124": -0.77, "H125": 0.77}, "homo_lumo_gap_eV": {"r²SCAN+rVV10": 9.72, "HSE06-D3(BJ)": 10.73}}, {"state": "the adsorbed complex", "is": "a minimum off the path, the lowest that was found with the gas whole, which may lie at another site", "energy_eV": -0.66, "lengths_Å": {"F124–H125": 0.96, "H125–O111": 1.61, "H125–Si72": 2.52}, "stiff_vibrations_per_cm": [3183, 3720], "bonded_neighbours_Å": {"Si72": "O78 1.60, O57 1.61, O61 1.61, O111 1.64", "O111": "H115 0.99, Si72 1.64", "F124": "H125 0.96", "H125": "F124 0.96"}, "bader_charges_e": {"Si72": 3.24, "O111": -1.51, "F124": -0.82, "H125": 0.78, "sum over the atoms from the gas": -0.04}, "gap_eV": {"r²SCAN+rVV10": 6.26, "HSE06-D3(BJ)": 7.39}, "dipole_e_Å": -0.2}, {"state": "the path's start", "is": "a minimum", "energy_eV": -0.46, "lengths_Å": {"Si71–F124": 2.79, "O103–H125": 1.35, "O77–H108": 4.36, "F124–H125": 1.03, "O103–H108": 3.1, "Si71–O77": 1.6}, "other_bonds_since_the_reactants": "O103–H116 and H108–O112 formed, and O112–H116 parted"}, {"state": "saddle 1", "is": "a saddle", "energy_eV": -0.37, "lengths_Å": {"Si71–F124": 2.16, "O103–H125": 1.17, "O77–H108": 4.35, "F124–H125": 1.16, "O103–H108": 3.08, "Si71–O77": 1.61}, "angles_deg": {"H125–F124–Si71": 119, "O77–Si71–F124": 83, "F124–H125–O103": 172, "H108–O103–H125": 115, "O103–H108–O77": 55, "Si71–O77–H108": 100}, "stiff_vibrations_per_cm": [1431, 1483, 3662], "bonded_neighbours_Å": {"Si71": "F120 1.57, F122 1.60, F119 1.61, F124 2.16, O77 1.61", "O77": "Si71 1.61, Si67 1.63", "O103": "H116 1.01, H125 1.17, Si68 1.67", "H108": "O112 0.97", "F124": "H125 1.16, Si71 2.16", "H125": "F124 1.16, O103 1.17"}, "bader_charges_e": {"Si71": 3.29, "O77": -1.62, "O103": -1.49, "H108": 0.71, "F124": -0.8, "H125": 0.72}, "gap_eV": {"r²SCAN+rVV10": 6.26, "HSE06-D3(BJ)": 7.38}, "dipole_e_Å": -0.23, "other_bonds_since_the_reactants": "O103–H116 and H108–O112 formed, and O112–H116 parted"}, {"state": "intermediate 1", "is": "a minimum", "energy_eV": -0.43, "lengths_Å": {"Si71–F124": 1.84, "O103–H125": 1.04, "O77–H108": 4.31, "F124–H125": 1.39, "O103–H108": 3.04, "Si71–O77": 1.64}, "other_bonds_since_the_reactants": "O103–H116 and H108–O112 formed, and O112–H116 parted"}, {"state": "intermediate 2", "is": "a minimum", "energy_eV": -0.42, "lengths_Å": {"Si71–F124": 1.83, "O103–H125": 1.03, "O77–H108": 3.57, "F124–H125": 1.4, "O103–H108": 3.03, "Si71–O77": 1.64}, "other_bonds_since_the_reactants": "O103–H116 and H108–O112 formed, and O112–H116 parted"}, {"state": "saddle 2", "is": "a saddle", "energy_eV": -0.03, "lengths_Å": {"Si71–F124": 1.71, "O103–H125": 0.97, "O77–H108": 1.19, "F124–H125": 1.91, "O103–H108": 2.8, "Si71–O77": 1.78}, "angles_deg": {"H125–F124–Si71": 129, "O77–Si71–F124": 84, "F124–H125–O103": 141, "H108–O103–H125": 74, "O103–H108–O77": 124, "Si71–O77–H108": 109}, "imaginary_wavenumber_per_cm": 399, "stiff_vibrations_per_cm": [1674, 3666], "bonded_neighbours_Å": {"Si71": "F120 1.59, F122 1.62, F119 1.63, F124 1.71, O77 1.78", "O77": "H108 1.19, Si67 1.68, Si71 1.78", "O103": "H125 0.97, Si68 1.65", "H108": "O77 1.19, O112 1.24", "F124": "Si71 1.71", "H125": "O103 0.97"}, "bader_charges_e": {"Si71": 3.3, "O77": -1.55, "O103": -1.46, "H108": 0.66, "F124": -0.85, "H125": 0.69}, "gap_eV": {"r²SCAN+rVV10": 6.14, "HSE06-D3(BJ)": 7.27}, "dipole_e_Å": -0.45, "other_bonds_since_the_reactants": "H108–O112 formed"}, {"state": "intermediate 3", "is": "a minimum", "energy_eV": -0.17, "lengths_Å": {"Si71–F124": 1.67, "O103–H125": 0.96, "O77–H108": 1.0, "F124–H125": 3.37, "O103–H108": 2.78, "Si71–O77": 1.95}, "other_bonds_since_the_reactants": "O65–Si71 formed"}, {"state": "saddle 3", "is": "a saddle", "energy_eV": -0.03, "lengths_Å": {"Si71–F124": 1.62, "O103–H125": 0.96, "O77–H108": 1.01, "F124–H125": 3.62, "O103–H108": 2.86, "Si71–O77": 2.01}, "angles_deg": {"H125–F124–Si71": 107, "O77–Si71–F124": 82, "F124–H125–O103": 69, "H108–O103–H125": 119, "O103–H108–O77": 128, "Si71–O77–H108": 105}, "stiff_vibrations_per_cm": [1400, 2903, 3795], "bonded_neighbours_Å": {"Si71": "F120 1.58, F119 1.59, F122 1.61, F124 1.62, O77 2.01", "O77": "H108 1.01, Si67 1.69, Si71 2.01", "O103": "H125 0.96, Si68 1.65", "H108": "O77 1.01", "F124": "Si71 1.62", "H125": "O103 0.96"}, "bader_charges_e": {"Si71": 3.3, "O77": -1.53, "O103": -1.48, "H108": 0.69, "F124": -0.85, "H125": 0.69}, "gap_eV": {"r²SCAN+rVV10": 6.26, "HSE06-D3(BJ)": 7.38}, "dipole_e_Å": -0.3}, {"state": "the path's end", "is": "a minimum", "energy_eV": -0.37, "lengths_Å": {"Si71–F124": 1.56, "O103–H125": 0.96, "O77–H108": 0.97, "F124–H125": 4.2, "O103–H108": 2.61, "Si71–O77": 3.14}, "stiff_vibrations_per_cm": [3677, 3807], "bonded_neighbours_Å": {"Si71": "F122 1.56, F119 1.56, F124 1.56, F120 1.57", "O77": "H108 0.97, Si67 1.66", "O103": "H125 0.96, Si68 1.66", "H108": "O77 0.97", "F124": "Si71 1.56", "H125": "O103 0.96"}, "bader_charges_e": {"Si71": 3.3, "O77": -1.46, "O103": -1.48, "H108": 0.66, "F124": -0.83, "H125": 0.69}, "gap_eV": {"r²SCAN+rVV10": 6.23, "HSE06-D3(BJ)": 7.36}, "dipole_e_Å": -0.02}, {"state": "the surface after the step", "is": "a minimum", "lengths_Å": {"O103–H125": 0.96, "O77–H108": 0.97, "O103–H108": 2.68}, "stiff_vibrations_per_cm": [3753, 3801], "bonded_neighbours_Å": {"O77": "H108 0.97, Si67 1.65", "O103": "H125 0.96, Si68 1.66", "H108": "O77 0.97", "H125": "O103 0.96"}, "bader_charges_e": {"O77": -1.46, "O103": -1.45, "H108": 0.66, "H125": 0.66}, "gap_eV": {"r²SCAN+rVV10": 6.26, "HSE06-D3(BJ)": 7.38}, "band_edges_from_the_vacuum_eV": {"r²SCAN+rVV10": {"highest_filled": -8.09, "lowest_empty": -1.83}, "HSE06-D3(BJ)": {"highest_filled": -9.02, "lowest_empty": -1.64}}, "dipole_e_Å": -0.05}, {"state": "the leaving gas", "is": "a molecule of SiF₄", "lengths_Å": {"Si71–F124": 1.56}, "bonded_neighbours_Å": {"Si71": "F122 1.56, F120 1.56, F119 1.56, F124 1.56", "F124": "Si71 1.56"}, "bader_charges_e": {"Si71": 3.3, "F124": -0.82}, "homo_lumo_gap_eV": {"r²SCAN+rVV10": 10.5, "HSE06-D3(BJ)": 11.51}}]}, "structures": {"about": "Positions in Å of the reacting groups and the atoms that hold them, with the vacuum along +z. The minima and saddles are r²SCAN+rVV10's. The slab is periodic in its plane, so two bonded atoms may be printed a cell apart.", "the path's start": "Si67 5.16 7.13 13.68; Si68 8.14 11.95 13.32; Si71 4.29 9.03 15.84; O77 4.88 8.56 14.43; O103 7.63 11.08 14.63; H108 9.11 8.48 15.47; O112 8.30 8.57 14.96; H116 7.92 10.13 14.76; F119 3.51 7.85 16.54; F120 5.42 9.47 16.82; F122 3.20 10.16 15.71; F124 5.33 11.48 15.02; H125 6.34 11.31 14.95", "saddle 1": "Si67 5.16 7.18 13.68; Si68 8.12 11.96 13.32; Si71 4.34 9.30 15.67; O77 4.96 8.66 14.33; O103 7.65 11.03 14.63; H108 9.15 8.46 15.46; O112 8.35 8.59 14.93; H116 8.00 10.08 14.75; F119 3.41 8.12 16.26; F120 5.35 9.49 16.86; F122 3.18 10.39 15.54; F124 5.36 11.07 14.98; H125 6.51 11.04 14.88", "saddle 2": "Si67 5.19 7.05 13.55; Si68 8.15 11.95 13.34; Si71 4.30 9.38 15.57; O77 5.27 8.51 14.36; O103 7.82 11.04 14.68; H108 6.43 8.61 14.64; O112 7.66 8.54 14.77; H116 7.94 9.52 14.77; F119 3.38 8.05 15.75; F120 5.18 9.28 16.89; F122 3.01 10.34 15.79; F124 5.11 10.76 14.99; H125 6.97 11.21 15.11", "saddle 3": "Si67 5.24 7.07 13.57; Si68 8.15 11.97 13.32; Si71 4.15 9.36 15.85; O77 5.26 8.55 14.38; O103 7.77 11.09 14.67; H108 6.22 8.68 14.67; O112 7.83 8.50 14.87; H116 8.04 9.46 14.84; F119 3.27 8.04 15.64; F120 5.37 9.13 16.82; F122 3.06 10.07 16.79; F124 4.42 10.72 15.01; H125 7.90 11.56 15.50", "the path's end": "Si67 5.30 7.17 13.54; Si68 8.09 11.98 13.33; Si71 3.84 9.65 16.71; O77 5.25 8.75 14.05; O103 7.55 11.03 14.57; H108 5.99 8.94 14.66; O112 8.19 8.49 14.95; H116 8.07 9.46 14.82; F119 3.34 8.20 16.43; F120 5.41 9.68 16.77; F122 3.28 10.12 18.09; F124 3.37 10.63 15.60; H125 7.47 11.49 15.42"}, "notes_on_the_results": {"doubts": ["At the path's start O103–H108 parted already. No saddle was located for that, and one may lie higher.", "By the path's start, O112–H116 parted too. The equation doesn't show that, and the energies include it."]}, "run_times": ["search for the lowest product with the learned potential PET-MAD and D3(BJ), 4 runs (121 to 125 atoms): 533 to 834 s each on 16 vCPUs (AMD EPYC).", "relaxations with the learned potential PET-MAD and D3(BJ) (123 atoms): 735 s on 8 vCPUs (AMD EPYC).", "search for the step's paths with the learned potential PET-MAD and D3(BJ) (125 atoms): 10,798 s on 16 vCPUs (AMD EPYC).", "starts for a second search with the learned potential PET-MAD and D3(BJ) (125 atoms): 514 s on 8 vCPUs (AMD EPYC).", "searches for saddles and their ends with a learned potential, and not DFT (125 atoms): 148 s on one shared H100.", "single points on a second search's paths with the learned potential PET-MAD and D3(BJ) (125 atoms): 199 s on 4 vCPUs (AMD EPYC).", "first guesses at the step's saddles with the learned potential PET-MAD and D3(BJ) (125 atoms): 617 s on 16 vCPUs (AMD EPYC).", "relaxations with a learned potential, and not DFT (120 atoms): 29 s on one shared H100.", "checks of the proposed structures with the learned potential PET-MAD and D3(BJ) (125 atoms): 45 s on 8 vCPUs (AMD EPYC).", "single points of a molecule or a capped cluster in HSE06-D3(BJ), ωB97M-V, r²SCAN+rVV10, in a triple-zeta basis, in PySCF, 6 runs (20 to 22 atoms): 144 to 289 s each on 16 vCPUs (AMD EPYC, Intel Xeon).", "single points of a molecule or a capped cluster in HSE06-D3(BJ), ωB97M-V, r²SCAN+rVV10, in a triple-zeta basis, in PySCF, 3 runs (2 to 17 atoms): 10 to 120 s each on 8 vCPUs (AMD EPYC, Intel Xeon)."]}